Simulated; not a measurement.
{"formula": "Gd6BiO12", "space_group": "R-3", "property": "surface energy and work function", "of": {"face": "(1 4 -5 0)", "termination": "2 O, with Gd6BiO8 at 0.31 Å beneath it as cut"}, "method": {"name": "r²SCAN on a slab", "program": "dft", "known_error": "In our r²SCAN tests on four faces of Fe and Ni, work functions were 0.25 to 1.0 eV too low, and Fe's mean surface energy matched measurement; other magnets' are untested."}, "notes": ["The slab was started in the crystal's magnetic order, and no other was tried at the face.", "The surface stress is rough: in our test on one face of a metal, it went from 0.8 to 1.9 N/m with the mesh and the thickness.", "The moments are sizes, for each element's outermost atoms, however deep those lie. Each is within a sphere whose radius is about 0.4 of its atom's shortest bond, so a change in that bond at the face changes the value by that alone.", "The cut breaks 13.8 Gd–O (2.25 to 2.60 Å) and 2.8 Bi–O (2.11 Å) bonds per nm², for the two new faces together.", "The slab is bare and stoichiometric. A learned potential (PET-OMat, with Tb for Gd) chose its cut and starting positions, from which r²SCAN relaxed it. A reconstruction may have been missed, and no other thickness was tried.", "The values leave out spin–orbit coupling.", "The remaining notes are on the crystal's structure and ground state.", "Without a U, r²SCAN can turn an insulating oxide or halide with moments into a metal.", "r²SCAN can choose the wrong magnetic order in a metal."], "caution": "Some of these results are doubtful; see the notes after them.", "structure": {"cell": {"a": 10.024, "c": 9.479}, "sites": [["Gd", "18f", 0.0464, 0.2571, 0.6489], ["Bi", "3a", 0, 0, 0], ["O", "18f", 0.0348, 0.2225, 0.3997], ["O", "18f", 0.0419, 0.2001, 0.8891]], "relaxed_in": "r²SCAN", "starting_structure": "a guess, made by putting other elements into another crystal's structure, and relaxing or resizing it with learned potentials", "slab": {"atoms": 114, "thickness_A": 11.4, "surface_cell": {"a": 9.48, "b": 15.63, "gamma": 101.7}}}, "values": {"surface_energy_J_per_m2": 1.19, "work_function_eV": null, "tensile_surface_stress_averaged_over_directions_N_per_m": 0.8, "outer_atoms_move_out_from_slab_middle_A": {"O": {"least": -0.16, "greatest": -0.04}}, "moment_within_spheres_of_topmost_atoms_μB": {"Gd": 6.77}, "their_moment_within_spheres_in_the_crystal_μB": {"Gd": 6.82}}, "ground_state": {"method": "r²SCAN", "program": "dft", "energy_above_hull_meV_per_atom": 4, "magnetic_order": "ferromagnetic"}, "notes_on_the_results": {"notes": ["The crystal has next to no gap, but the slab has one of 0.49 eV, and its Fermi level is taken at the middle of that. So its levels are unreliable, and aren't given as values.", "By its gap, even the slab's middle seems to have lost the crystal's carriers. So the surface energy and stress may depend on the slab's thickness, and needn't be a thick crystal's.", "Relaxing moves O atoms by up to 1.1 Å, so the values are of a face that has rearranged, and may no longer end as it was cut.", "The remaining notes are on the crystal's structure and ground state.", "The ground state's Fermi level lies about 0.1 eV below a gap of about 2.1 eV, with 1 hole between them for every 19 atoms."]}, "run_times": {"this_property": ["The learned potential PET-OMat, first guess at the structure, which DFT may not use (19 atoms): 7 s on 4 vCPUs (Intel Xeon).", "The learned potential PET-OMat, screening and relaxations of candidate slabs, 6 runs: from 10 s (at most 96 atoms) to 5.6 min (at most 96 atoms, 13 faces) on 16 vCPUs (AMD EPYC), summing to 12 min.", "r²SCAN relaxation in a fixed cell, 3 runs (spin-polarised, cell with vacuum): from 2.1 min (76 atoms, 16 k-points, 6 steps) to 11 min (114 atoms, 12 k-points, 9 steps) on 16 vCPUs (AMD EPYC), summing to 21 min.", "r²SCAN single point, 6 runs (spin-polarised): from 2.7 min (76 atoms, 36 k-points, cell with vacuum) to 9.6 min (114 atoms, 24 k-points, cell with vacuum) on 16 vCPUs (AMD EPYC), summing to 32 min.", "r²SCAN single point with band energies (114 atoms, 24 k-points, bands at 14 k-points, spin-polarised, cell with vacuum): 13 min on 16 vCPUs (AMD EPYC).", "Together these used 21 vCPU-hours.", "These runs were for 3 cuts of its faces together."]}}